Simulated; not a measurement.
{"formula": "Sc6Mg5Zn", "space_group": "Cmmm", "property": "relaxed structure and formation energy", "method": {"name": "r²SCAN", "program": "dft", "known_error": "On alloys and other crystals with few anions or none in our tests, it missed measured formation enthalpies by 0.05 eV per atom and volumes by 1.5% on average. Its competing phases and elements may have used any of our builds. Put on one zero, their energies agreed within 0.13 meV per atom in nine of ten, but about one magnetic run in fifty ended in another state."}, "notes": ["A learned potential took the relaxation's first steps, and DFT finished it. No distortion of lower symmetry was looked for, except any that an order of spins or orbitals brings, so the crystal may be unstable against one.", "The hull is built from a list of measured and predicted phases of these elements, in the same method. Most of those were relaxed by a learned potential and then loosely by DFT, which in a few left the potential's cell as it was.", "In our tests the cohesive energies of 22 transition metals missed by 0.4 eV per atom on average, and a compound carries its elements' errors in proportion.", "The states at the Fermi level are averaged over about 0.1 eV.", "A label such as Sc1 counts that element's sites, in the structure's order.", "The formation energy is relative to hcp Sc (ferromagnetic in r²SCAN, unlike the real metal; the moments lower that metal by about 40 meV per Sc atom), hcp Mg and hcp Zn.", "Our list of phases has no other structure of this formula, so none was compared."], "caution": "Some of these results are doubtful; see the notes after them.", "structure": {"cell": {"a": 5.009, "b": 15.054, "c": 7.132}, "sites": [["Sc", "4k", 0, 0, 0.2646], ["Sc", "8n", 0, 0.3405, 0.2588], ["Mg", "2b", 0.5, 0, 0], ["Mg", "4i", 0, 0.1691, 0], ["Mg", "4j", 0, 0.1731, 0.5], ["Zn", "2c", 0.5, 0, 0.5]], "relaxed_in": "r²SCAN", "before_relaxation": {"source": "a calculated one from the Alexandria database", "space_group": "Cmmm", "cell": {"a": 5.022, "b": 15.112, "c": 7.093}, "sites": [["Sc", "4k", 0, 0, 0.2636], ["Sc", "8n", 0, 0.3399, 0.2579], ["Mg", "2b", 0.5, 0, 0], ["Mg", "4i", 0, 0.1687, 0], ["Mg", "4j", 0, 0.1725, 0.5], ["Zn", "2c", 0.5, 0, 0.5]]}}, "values": {"formation_energy_eV_per_atom": -0.084, "energy_above_hull_meV_per_atom": 18, "cohesive_energy_eV_per_atom": 2.93, "band_gap_eV": 0.0, "states_at_fermi_level_per_eV_per_atom": 0.98, "unenhanced_sommerfeld_coefficient_mJ_per_K2_per_mol_of_atoms": 2.32, "density_g_per_cm3": 2.82, "volume_Å3_per_atom": 22.41, "magnetic_order": "ferromagnetic", "kind_of_order_is_decided_in_this_method": false, "net_moment_μB_per_formula_unit": 1.16, "dimensions_of_bonding": 3, "is_polar": false, "nearest_neighbours_Å": {"Sc–Zn": 2.95, "Sc–Mg": 3.03}, "neighbours": {"Sc1": "2 Zn at 3.02 Å, 6 Mg (2 at 3.10, 2 at 3.14 and 2 at 3.17 Å) and 5 Sc (1 at 3.36 and 4 at 3.47 Å)", "Sc2": "1 Zn at 2.95 Å, 7 Mg at 3.03 to 3.17 Å and 6 Sc at 3.44 to 3.70 Å", "Mg1": "8 Sc (4 at 3.03 and 4 at 3.14 Å), 2 Zn at 3.57 Å and 4 Mg at 3.57 Å", "Mg2": "8 Sc (4 at 3.11 and 4 at 3.17 Å) and 6 Mg (2 at 3.49 and 4 at 3.57 Å)", "Mg3": "8 Sc (6 at 3.05 and 2 at 3.10 Å) and 4 Mg (2 at 3.41 and 2 at 3.57 Å)", "Zn": "8 Sc (4 at 2.95 and 4 at 3.02 Å) [cube]"}, "lowest_mixture_of_other_formulas": [{"formula": "ScMg", "space_group": "Pm-3m", "share_of_atoms": 0.583, "formation_energy_eV_per_atom": -0.039, "structure_is_from": "the Materials Project"}, {"formula": "Sc2Zn", "space_group": "Pnma", "share_of_atoms": 0.25, "formation_energy_eV_per_atom": -0.295, "structure_is_from": "OQMD"}, {"formula": "ScMg3", "space_group": "P6_3/mmc", "share_of_atoms": 0.167, "formation_energy_eV_per_atom": -0.033, "structure_is_from": "the Materials Project"}], "energy_above_that_mixture_meV_per_atom": 18}, "notes_on_the_results": {"notes": ["The magnetic order is undecided, since the lowest states are too close to rank with confidence. DFT often gives a metal weak moments that the real one lacks, so this one's may not be real."]}, "run_times": {"relaxation_and_ground_state": ["The learned potential PET-MAD, first guess at the structure, which DFT may not use (12 atoms): 12 s on 4 vCPUs (AMD EPYC).", "r²SCAN single point, 7 runs (12 atoms): from 11 s (144 k-points, light settings) to 94 s (144 k-points, spin-polarised, light settings) on 4 vCPUs (AMD EPYC), summing to 5.0 min.", "r²SCAN single point, 5 runs (spin-polarised): from 16 s (24 atoms, 80 k-points, light settings) to 31 s (12 atoms, 144 k-points, light settings) on 16 vCPUs, summing to 1.7 min.", "r²SCAN relaxation, 2 runs (12 atoms, 144 k-points, spin-polarised, 5 steps): 31 s each on 16 vCPUs (AMD EPYC).", "r²SCAN single point with band energies (12 atoms, 320 k-points, bands at 166 k-points, spin-polarised): 34 s on 16 vCPUs (AMD EPYC).", "Together these used 74 vCPU-minutes."]}}